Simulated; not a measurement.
{"subject": "A step of wet etching: the Si–H bond of Si(SiH₃)(OH)₂–H, attacked in water by water, helped by NH₃, with 3 further water molecules", "context": "The cluster is a free molecule that stands for one site of silicon, with no lattice to hold it. The etchant is met in ammonia and the SC-1 clean. Clusters and etchants are crossed systematically, so this needn't be a workable etch, and one step's rate isn't a film's etch rate.", "cluster_smiles": "O[Si:1](O)([SiH3])[H:2]", "etchant_smiles": "[OH2:3].N", "numbered_atoms": "1 is the centre, 2 leaves it, and 3 or an atom like it attacks. Protons on N, O, S and halogens are free to move, so the names are of the starting forms.", "total_charge": 0, "method": {"search": "A learned potential (OrbMol-v2), with a correction for the solvent that we fitted to DFT, searched at random for the complexes, intermediates and saddles, with protons passing directly or by way of the other molecules. It kept only paths on which the named etchant breaks the named bond, though a water may bind the centre too, and which leave the cluster's other bonds whole. So an attack by another of the molecules, on another bond or on a capping group may be faster. Most of that search ran on a quicker network that we taught to copy the potential, which then refined the lowest. All structures are closed shells, so no path by way of radicals, or of the solid's own electrons and holes, was searched.", "structures_and_vibrations": "B3LYP-D4 in PySCF, in a C-PCM continuum of water with SMD's radii (but at least 2 Å for metals), then converged the lowest candidates, followed each saddle downhill to both its ends by relaxations in short steps, and gave the vibrations, by differences of its forces. Its basis is def2-SVP on H to F, and def2-TZVP on heavier atoms without the main groups' f functions, with diffuse functions on N, chalcogens and halogens. Every structure, vibration and energy here is from DFT or beyond. ", "energies": "Final energies are single points by PySCF, in the def2-TZVPD basis with density fitting, in SMD's continuum of water at 25 °C, with SMD18's radii for Br and I and at least 2 Å for each metal. Elements past Kr have def2's scalar-relativistic core potentials, and there is no other relativity, no spin–orbit coupling and no counterpoise correction. The second continuum is C-PCM, with 1.2 times the van der Waals radii (1.32 Å for H, and at least 2.4 Å for metals) and no surface tensions. The values in a vacuum are on the same structures. There most ions with two or more negative charges don't bind their last electrons, which only the basis holds in. CCSD(T) is a composite estimate of its basis limit in a vacuum, with ωB97M-V's solvation energy added: Hartree–Fock in quadruple zeta, MP2's correlation extrapolated from triple and quadruple zeta (both by PySCF), and Psi4's DLPNO-CCSD(T) less its local MP2 in triple zeta, with its normal cut-offs, but for a tight one on pairs and looser ones on triples. The bases are jun-cc-pV(n+d)Z for H, B to F and Al to Cl, cc-pwCVnZ for the d block, and aug-cc-pwCVnZ less its highest diffuse shell for the heavier p block, with core potentials from Cu on. The d block's outer cores and the heavier p block's d shells are correlated, and other cores are frozen. On 14 small reactions of ours, the local approximation was 0.014 eV (0.6% of their mean size) from canonical CCSD(T) on average, and at most 0.04 eV (3%), and bound every complex a little too weakly.", "charges_and_bond_orders": "Charges, Wiberg's bond orders (both in intrinsic atomic orbitals) and frontier levels are ωB97M-V's in SMD. Atoms are numbered by their lines in that point's own structure, and angles are in degrees.", "free_energies": "A free energy adds to each method's energy the zero-point and thermal terms of a rigid rotor and harmonic oscillator, with Grimme's free-rotor entropy for soft modes, at 1 mol/L. Each state is the lowest arrangement that was found for it, with no symmetry number or entropy of conformers, so values are for one bond. Changes of conformer and of hydrogen bonds, the moves of protons away from an intermediate's centre or within the reactants' and products' complexes, and a metal's uptake of water are all taken to be fast.", "barriers_and_rates": "The barrier is the largest rise in free energy along the path, from the separate reactants, their complex, or any intermediate that is reached before that rise's top. B3LYP-D4, with estimated thermal terms, judges which minima off the path are so reached. But where such a minimum seemed deep enough to raise the barrier, and its way in lay within about 30 kJ/mol of that top, ωB97M-V at 25 °C settles it for all methods. Every method's barrier is along the path that is lowest by ωB97M-V, which needn't be its own lowest. Rates are Eyring's, with no tunnelling or recrossing. The continuum is that of pure water at 25 °C at every temperature, which is a rough stand-in for a hot or concentrated bath, and its own entropy is counted in the energy. Bringing molecules together costs a gas's entropy here, so a barrier from the separate reactants probably grows too fast with temperature, by roughly 15 kJ/mol in 100 K, and these rates give no reliable activation energy."}, "known_errors": "These calculations missed their check against measurements, in every method. On 31 measured rates of molecules in water, ωB97M-V's barriers are 13 kJ/mol (17%) off on average, which is over a hundredfold in rate. It orders 49 of 53 clearly different pairs of molecules' rates rightly, but its differences are about as far off as the measured ones are large. Against 19 etch rates of Si, Ge and their compounds, each taken as one site's barrier, it's 27 kJ/mol (30%) off, and orders only 16 of 21 clear pairs rightly, so it doesn't predict selectivities. Its 22 activation energies are 30 kJ/mol (51%) too low on average. No molecule tested an oxidation, fluoride's attack on Si, or any bond of Si or Ge but Si–O, and nothing tested HfO₂, ZrO₂, a low-k film or any III–V compound but AlN. For Si–Si and Si–H bonds, ωB97M-V's barriers are 4 kJ/mol (5%) off on average against five etch rates of silicon, in baths with no oxidant. Water's own path also runs in such a bath, so a barrier above water's doesn't mean that this etchant slows the step. In our own tests, three new searches in place of the one, with an earlier and less thorough way of following them up, moved 102 barriers by 4 kJ/mol (6%) on average, 13 of them by over 10, and by at most 26. Converging and vibrating the structures again in a triple-zeta basis on every atom moved 21 smaller cases' barriers by 1.2 kJ/mol (1.4%) on average, and by at most 4. The forces leave out the grid's response. Adding it, on a finer grid, moved 34 structures' free energies by 0.3 kJ/mol on average (0.4% of a typical barrier), and by at most 3.", "separate_reactants": {"about": "The zero of every level is the cluster alone at 1 mol/L, and the etchant together with its waters at 1 mol/L, each in the continuum.", "cluster": {"centre": "Si2", "centre's_charge": 1.24, "centre's_neighbours": [{"atoms": "Si2–H6", "group": "H, which leaves", "length_ang": 1.486, "bond_order": 0.87, "charge": -0.21}, {"atoms": "Si2–O1", "group": "OH", "length_ang": 1.658, "bond_order": 0.75, "charge": -0.92, "hydrogen_bonds_accepted": 0, "angle_from_the_leaving_atom": 109}, {"atoms": "Si2–O3", "group": "OH", "length_ang": 1.658, "bond_order": 0.75, "charge": -0.92, "hydrogen_bonds_accepted": 0, "angle_from_the_leaving_atom": 109}, {"atoms": "Si2–Si4", "group": "SiH₃", "length_ang": 2.342, "bond_order": 0.96, "charge": 0.35, "angle_from_the_leaving_atom": 115}], "highest_filled_eV": -10.141, "lowest_empty_eV": 0.832}, "etchant_with_its_waters": {"molecules": "NH₃ + 4 H₂O", "highest_filled_eV": -10.638, "imaginary_modes_counted_as_real_per_cm": ["34i"]}}, "mechanism": "associative: the centre takes a new group, and the bond breaks afterwards", "lowest_path_found": [{"point": "the reactants' complex", "molecules": "Si₂H₅O₂⁻ + NH₄⁺ + 4 H₂O", "free_energy_at_25_C_kJ_per_mol": {"ωB97M-V": 16.6, "PBE0-D3(BJ)": 5.2, "r²SCAN-D4": 1.6, "LC-ωPBE-D3(BJ)": 12.5, "CCSD(T)": 20.2, "ωB97M-V in C-PCM": 20.5}, "energy_without_thermal_terms_by_ωB97M-V_kJ_per_mol": -44.8, "centre": "Si2", "centre's_charge": 1.23, "centre's_neighbours": [{"atoms": "Si2–H5", "group": "H, which leaves", "length_ang": 1.493, "bond_order": 0.86, "charge": -0.22}, {"atoms": "Si2–O1", "group": "OH", "length_ang": 1.666, "bond_order": 0.74, "charge": -0.94, "hydrogen_bonds_accepted": 0, "angle_from_the_leaving_atom": 103}, {"atoms": "Si2–O3", "group": "O", "length_ang": 1.611, "bond_order": 0.89, "charge": -1.03, "hydrogen_bonds_accepted": 3, "angle_from_the_leaving_atom": 112}, {"atoms": "Si2–Si4", "group": "SiH₃", "length_ang": 2.365, "bond_order": 0.89, "charge": 0.25, "angle_from_the_leaving_atom": 110}]}, {"point": "saddle 1", "what": "Between the two ends of its descents, Si2–O8 forms and H20 moves from O8 to N7.", "unstable_mode_per_cm": "600i", "that_mode_mostly_changes": ["N7–H20", "O8–H20"], "free_energy_at_25_C_kJ_per_mol": {"ωB97M-V": 48.7, "PBE0-D3(BJ)": 44.4, "r²SCAN-D4": 39.7, "LC-ωPBE-D3(BJ)": 47.5, "CCSD(T)": 58.7, "ωB97M-V in C-PCM": 49.1}, "energy_without_thermal_terms_by_ωB97M-V_kJ_per_mol": -12.9, "centre": "Si2", "centre's_charge": 1.21, "centre's_neighbours": [{"atoms": "Si2–H5", "group": "H, which leaves", "length_ang": 1.484, "bond_order": 0.86, "charge": -0.21}, {"atoms": "Si2–O1", "group": "OH", "length_ang": 1.697, "bond_order": 0.67, "charge": -0.88, "hydrogen_bonds_accepted": 1, "angle_from_the_leaving_atom": 115}, {"atoms": "Si2–O3", "group": "OH", "length_ang": 1.746, "bond_order": 0.59, "charge": -0.9, "hydrogen_bonds_accepted": 1, "angle_from_the_leaving_atom": 97}, {"atoms": "Si2–Si4", "group": "SiH₃", "length_ang": 2.352, "bond_order": 0.92, "charge": 0.3, "angle_from_the_leaving_atom": 121}, {"atoms": "Si2–O8", "group": "OH₂", "length_ang": 2.041, "bond_order": 0.34, "charge": -0.79, "hydrogen_bonds_accepted": 0, "angle_from_the_leaving_atom": 84}], "other_changing_bonds": [{"atoms": "N7–H20", "length_ang": 1.366, "bond_order": 0.38}, {"atoms": "O8–H20", "length_ang": 1.156, "bond_order": 0.49}]}, {"point": "intermediate 1", "what": "an adduct", "molecules": "Si₂H₇O₃⁻ + NH₄⁺ + 3 H₂O", "free_energy_at_25_C_kJ_per_mol": {"ωB97M-V": 41.3, "PBE0-D3(BJ)": 39.0, "r²SCAN-D4": 34.4, "LC-ωPBE-D3(BJ)": 41.4, "CCSD(T)": 50.7, "ωB97M-V in C-PCM": 42.4}, "energy_without_thermal_terms_by_ωB97M-V_kJ_per_mol": -35.2, "centre": "Si2", "centre's_charge": 1.24, "centre's_neighbours": [{"atoms": "Si2–H5", "group": "H, which leaves", "length_ang": 1.497, "bond_order": 0.84, "charge": -0.24}, {"atoms": "Si2–O1", "group": "OH", "length_ang": 1.718, "bond_order": 0.64, "charge": -0.89, "hydrogen_bonds_accepted": 1, "angle_from_the_leaving_atom": 114}, {"atoms": "Si2–O3", "group": "OH", "length_ang": 1.797, "bond_order": 0.53, "charge": -0.91, "hydrogen_bonds_accepted": 1, "angle_from_the_leaving_atom": 92}, {"atoms": "Si2–Si4", "group": "SiH₃", "length_ang": 2.367, "bond_order": 0.88, "charge": 0.26, "angle_from_the_leaving_atom": 124}, {"atoms": "Si2–O8", "group": "OH", "length_ang": 1.831, "bond_order": 0.51, "charge": -0.91, "hydrogen_bonds_accepted": 1, "angle_from_the_leaving_atom": 90}]}, {"point": "saddle 2", "what": "Between the two ends of its descents, Si2–H5 breaks and H19 moves from N7 to H5.", "unstable_mode_per_cm": "1225i", "that_mode_mostly_changes": ["H5–H19", "N7–H19"], "free_energy_at_25_C_kJ_per_mol": {"ωB97M-V": 69.2, "PBE0-D3(BJ)": 57.5, "r²SCAN-D4": 44.9, "LC-ωPBE-D3(BJ)": 69.5, "CCSD(T)": 81.4, "ωB97M-V in C-PCM": 71.2}, "energy_without_thermal_terms_by_ωB97M-V_kJ_per_mol": 13.7, "centre": "Si2", "centre's_charge": 1.44, "centre's_neighbours": [{"atoms": "Si2–H5", "group": "H₂, which leaves", "length_ang": 2.066, "bond_order": 0.23, "charge": -0.35}, {"atoms": "Si2–O1", "group": "OH", "length_ang": 1.663, "bond_order": 0.73, "charge": -0.91, "hydrogen_bonds_accepted": 0, "angle_from_the_leaving_atom": 84}, {"atoms": "Si2–O3", "group": "OH", "length_ang": 1.678, "bond_order": 0.69, "charge": -0.88, "hydrogen_bonds_accepted": 1, "angle_from_the_leaving_atom": 84}, {"atoms": "Si2–Si4", "group": "SiH₃", "length_ang": 2.33, "bond_order": 0.91, "charge": 0.31, "angle_from_the_leaving_atom": 74}, {"atoms": "Si2–O10", "group": "OH", "length_ang": 1.7, "bond_order": 0.64, "charge": -0.89, "hydrogen_bonds_accepted": 1, "angle_from_the_leaving_atom": 178}], "other_changing_bonds": [{"atoms": "H5–H19", "length_ang": 1.053, "bond_order": 0.42}, {"atoms": "N7–H19", "length_ang": 1.285, "bond_order": 0.45}]}, {"point": "the products' complex", "molecules": "Si₂H₅O₃⁻ + NH₄⁺ + H₂ + 3 H₂O", "free_energy_at_25_C_kJ_per_mol": {"ωB97M-V": -70.7, "PBE0-D3(BJ)": -71.3, "r²SCAN-D4": -87.6, "LC-ωPBE-D3(BJ)": -72.0, "CCSD(T)": -67.7, "ωB97M-V in C-PCM": -64.6}, "energy_without_thermal_terms_by_ωB97M-V_kJ_per_mol": -111.7, "centre": "Si2", "centre's_charge": 1.54, "centre's_neighbours": [{"atoms": "Si2–H5", "group": "H₂, which leaves", "length_ang": 3.612, "bond_order": 0, "charge": -0.0}, {"atoms": "Si2–O1", "group": "OH", "length_ang": 1.669, "bond_order": 0.7, "charge": -0.92, "hydrogen_bonds_accepted": 0}, {"atoms": "Si2–O3", "group": "OH", "length_ang": 1.654, "bond_order": 0.73, "charge": -0.94, "hydrogen_bonds_accepted": 0}, {"atoms": "Si2–Si4", "group": "SiH₃", "length_ang": 2.353, "bond_order": 0.86, "charge": 0.23}, {"atoms": "Si2–O6", "group": "O", "length_ang": 1.604, "bond_order": 0.89, "charge": -1.03, "hydrogen_bonds_accepted": 3}]}], "barrier": {"at_25_C_kJ_per_mol": {"ωB97M-V": 69.2, "PBE0-D3(BJ)": 57.5, "r²SCAN-D4": 44.9, "LC-ωPBE-D3(BJ)": 69.5, "CCSD(T)": 81.4, "ωB97M-V in C-PCM": 71.2}, "range_over_the_methods_kJ_per_mol": 36.5, "that_range_as_percent_of_ωB97M-V's_barrier": 53, "by_ωB97M-V_it_runs": "from the separate reactants to saddle 2", "its_parts_by_ωB97M-V_kJ_per_mol": {"energy_in_a_vacuum": -0.8, "the_continuum": 14.5, "zero_point_energy": -0.5, "thermal_enthalpy": -3.0, "minus_T_times_entropy": 59.0}, "the_same_rise_by_the_structures'_B3LYP-D4_kJ_per_mol": 72.8}, "rates": [{"celsius": 25, "barrier_by_ωB97M-V_kJ_per_mol": 69.2, "log10_of_the_rate_per_second_with_1_mol_per_L_of_etchant": {"ωB97M-V": 0.7, "PBE0-D3(BJ)": 2.7, "r²SCAN-D4": 4.9, "LC-ωPBE-D3(BJ)": 0.6, "CCSD(T)": -1.5, "ωB97M-V in C-PCM": 0.3}, "log10_of_the_dilute_rate_constant_from_the_separate_reactants_by_ωB97M-V_L_per_mol_s": 0.7}, {"celsius": 80, "barrier_by_ωB97M-V_kJ_per_mol": 80.1, "log10_of_the_rate_per_second_with_1_mol_per_L_of_etchant": {"ωB97M-V": 1.0, "PBE0-D3(BJ)": 2.7, "r²SCAN-D4": 4.6, "LC-ωPBE-D3(BJ)": 1.0, "CCSD(T)": -0.8, "ωB97M-V in C-PCM": 0.7}}], "another_path": {"mechanism": "associative: the centre takes a new group, and the bond breaks afterwards", "points": ["the reactants' complex", "saddle 1", "intermediate 1", {"point": "saddle 3", "what": "Between the two ends of its descents, Si2–H5 breaks.", "unstable_mode_per_cm": "261i", "that_mode_mostly_changes": ["Si2–H5"], "free_energy_at_25_C_kJ_per_mol": {"ωB97M-V": 71.1, "PBE0-D3(BJ)": 61.1, "r²SCAN-D4": 51.8, "LC-ωPBE-D3(BJ)": 71.3, "CCSD(T)": 84.6, "ωB97M-V in C-PCM": 73.8}, "energy_without_thermal_terms_by_ωB97M-V_kJ_per_mol": 6.1, "centre": "Si2", "centre's_charge": 1.43, "centre's_neighbours": [{"atoms": "Si2–H5", "group": "H, which leaves", "length_ang": 2.243, "bond_order": 0.21, "charge": -0.44}, {"atoms": "Si2–O1", "group": "OH", "length_ang": 1.669, "bond_order": 0.71, "charge": -0.89, "hydrogen_bonds_accepted": 1, "angle_from_the_leaving_atom": 85}, {"atoms": "Si2–O3", "group": "OH", "length_ang": 1.69, "bond_order": 0.66, "charge": -0.94, "hydrogen_bonds_accepted": 0, "angle_from_the_leaving_atom": 176}, {"atoms": "Si2–Si4", "group": "SiH₃", "length_ang": 2.324, "bond_order": 0.91, "charge": 0.3, "angle_from_the_leaving_atom": 69}, {"atoms": "Si2–O6", "group": "OH", "length_ang": 1.665, "bond_order": 0.71, "charge": -0.89, "hydrogen_bonds_accepted": 1, "angle_from_the_leaving_atom": 84}]}, {"point": "intermediate 2", "what": "an intermediate with the bond broken and a new group on the centre", "molecules": "Si₂H₆O₃ + NH₄⁺ + H⁻ + 3 H₂O", "free_energy_at_25_C_kJ_per_mol": {"ωB97M-V": 43.5, "PBE0-D3(BJ)": 30.4, "r²SCAN-D4": 18.9, "LC-ωPBE-D3(BJ)": 43.9, "CCSD(T)": 54.7, "ωB97M-V in C-PCM": 44.1}, "energy_without_thermal_terms_by_ωB97M-V_kJ_per_mol": -9.1, "centre": "Si2", "centre's_charge": 1.52, "centre's_neighbours": [{"atoms": "Si2–H5", "group": "H, which leaves", "length_ang": 3.438, "bond_order": 0, "charge": -0.48}, {"atoms": "Si2–O1", "group": "OH", "length_ang": 1.672, "bond_order": 0.67, "charge": -0.9, "hydrogen_bonds_accepted": 1, "angle_from_the_leaving_atom": 99}, {"atoms": "Si2–O3", "group": "OH", "length_ang": 1.63, "bond_order": 0.8, "charge": -0.94, "hydrogen_bonds_accepted": 1, "angle_from_the_leaving_atom": 35}, {"atoms": "Si2–Si4", "group": "SiH₃", "length_ang": 2.342, "bond_order": 0.91, "charge": 0.3, "angle_from_the_leaving_atom": 142}, {"atoms": "Si2–O8", "group": "OH", "length_ang": 1.643, "bond_order": 0.78, "charge": -0.94, "hydrogen_bonds_accepted": 0, "angle_from_the_leaving_atom": 83}], "imaginary_modes_counted_as_real_per_cm": ["55i"]}, {"point": "saddle 4", "what": "Between the two ends of its descents, H11 moves from O1 to H5.", "unstable_mode_per_cm": "948i", "that_mode_mostly_changes": ["H5–H11", "O1–H11"], "free_energy_at_25_C_kJ_per_mol": {"ωB97M-V": 45.1, "PBE0-D3(BJ)": 32.6, "r²SCAN-D4": 21.3, "LC-ωPBE-D3(BJ)": 46.1, "CCSD(T)": 56.1, "ωB97M-V in C-PCM": 47.0}, "energy_without_thermal_terms_by_ωB97M-V_kJ_per_mol": -5.8, "centre": "Si2", "centre's_charge": 1.52, "centre's_neighbours": [{"atoms": "Si2–H5", "group": "H, which leaves", "length_ang": 3.426, "bond_order": 0, "charge": -0.45}, {"atoms": "Si2–O1", "group": "OH", "length_ang": 1.613, "bond_order": 0.88, "charge": -1.0, "hydrogen_bonds_accepted": 0, "angle_from_the_leaving_atom": 33}, {"atoms": "Si2–O3", "group": "OH", "length_ang": 1.678, "bond_order": 0.66, "charge": -0.89, "hydrogen_bonds_accepted": 1, "angle_from_the_leaving_atom": 103}, {"atoms": "Si2–Si4", "group": "SiH₃", "length_ang": 2.345, "bond_order": 0.9, "charge": 0.29, "angle_from_the_leaving_atom": 140}, {"atoms": "Si2–O8", "group": "OH", "length_ang": 1.651, "bond_order": 0.76, "charge": -0.94, "hydrogen_bonds_accepted": 0, "angle_from_the_leaving_atom": 85}], "other_changing_bonds": [{"atoms": "O1–H11", "length_ang": 1.143, "bond_order": 0.49}, {"atoms": "H5–H11", "length_ang": 1.115, "bond_order": 0.39}]}, "the products' complex"], "barrier_at_25_C_kJ_per_mol": {"ωB97M-V": 71.1, "PBE0-D3(BJ)": 61.1, "r²SCAN-D4": 51.8, "LC-ωPBE-D3(BJ)": 71.3, "CCSD(T)": 84.6, "ωB97M-V in C-PCM": 73.8}}, "net_reaction": {"about": "That bond's reaction with the neutral reagent, between separate molecules in the continuum with no explicit water, each at 1 mol/L but for water, which is pure. Against eight measured equilibria, ωB97M-V's net reactions are 28 kJ/mol (109%) too favourable for the four in which HF replaces a borate's OH, and 6 (47%) off on average for the rest.", "smiles": "O + O[SiH](O)[SiH3] >> O[Si](O)(O)[SiH3] + [H][H]", "free_energy_at_25_C_kJ_per_mol": {"ωB97M-V": -91.1, "PBE0-D3(BJ)": -84.4, "r²SCAN-D4": -98.3, "LC-ωPBE-D3(BJ)": -86.8, "CCSD(T)": -89.6, "ωB97M-V in C-PCM": -98.5}, "energy_without_thermal_terms_by_ωB97M-V_kJ_per_mol": -79.8}, "starts_in_the_search": 9458, "series": ["Si–H, with OH or SiH₃ on the centre, in which what changes is the number of SiH₃ groups on the centre", "Si(SiH₃)–H, with H or OH on the centre, in which what changes is the number of OH groups on the centre", "Si(SiH₃)(OH)₂–H with each etchant"], "structures_ang": {"the separate cluster": ["O -0.580 -1.739 -0.447", "Si -0.658 -0.163 0.062", "O -0.784 -0.036 1.710", "Si 1.394 0.815 -0.506", "H -1.400 -2.255 -0.507", "H -1.851 0.473 -0.554", "H -1.647 -0.178 2.130", "H 1.439 2.221 -0.027", "H 2.509 0.057 0.121", "H 1.578 0.806 -1.981"], "the reactants' complex": ["O -0.025 -1.780 -1.789", "Si 1.098 -0.593 -1.466", "O 1.195 -0.210 0.096", "Si 0.517 1.333 -2.710", "H 2.368 -1.176 -1.990", "O 0.383 -2.021 1.852", "N -0.615 1.391 1.193", "O -2.114 -0.994 1.774", "O 3.347 0.881 1.230", "O -2.521 -1.057 -0.941", "H -0.953 -1.559 -1.518", "H -1.344 0.744 1.544", "H -0.784 1.891 -2.234", "H 0.368 1.067 -4.170", "H 1.528 2.421 -2.566", "H 0.863 -1.858 2.677", "H 0.753 -1.358 1.193", "H -1.028 2.038 0.513", "H -0.228 1.931 1.973", "H 0.154 0.792 0.726", "H -1.247 -1.462 1.911", "H -2.739 -1.376 2.409", "H 2.554 0.481 0.772", "H 3.589 1.642 0.682", "H -2.675 -0.138 -1.206", "H -2.446 -1.029 0.044"], "saddle 1": ["O 1.113 -0.640 1.239", "Si 1.741 -0.007 -0.206", "O 2.025 -1.572 -0.927", "Si 0.334 0.705 -1.951", "H 3.160 0.423 -0.133", "O -2.782 0.133 0.597", "N -0.937 2.405 1.390", "O 1.369 1.860 0.530", "O -0.090 -3.194 -1.494", "O -1.206 -2.099 0.822", "H 0.897 0.022 1.912", "H 2.712 -2.107 -0.499", "H 1.104 1.608 -2.857", "H -0.839 1.485 -1.472", "H -0.186 -0.406 -2.796", "H -2.259 -0.707 0.655", "H -0.953 2.540 2.404", "H -1.304 3.259 0.964", "H -1.589 1.637 1.164", "H 0.322 2.126 0.941", "H -0.970 -2.540 -0.027", "H 2.031 2.182 1.163", "H -0.478 -2.865 -2.319", "H 0.703 -2.616 -1.342", "H -0.376 -1.625 1.059", "H -3.540 -0.005 1.183"], "intermediate 1": ["O 1.158 -0.650 1.287", "Si 1.763 0.128 -0.120", "O 1.992 -1.456 -0.939", "Si 0.346 0.766 -1.906", "H 3.239 0.379 -0.097", "O -2.661 0.125 0.476", "N -1.101 2.295 1.375", "O 1.458 1.789 0.588", "O -0.016 -3.146 -1.496", "O -1.133 -2.086 0.825", "H 0.930 -0.019 1.987", "H 2.720 -1.981 -0.573", "H 1.166 1.399 -2.985", "H -0.682 1.785 -1.544", "H -0.385 -0.353 -2.567", "H -2.148 -0.721 0.584", "H -1.168 2.397 2.393", "H -1.447 3.155 0.936", "H -1.695 1.487 1.066", "H -0.087 2.133 1.095", "H -0.898 -2.529 -0.023", "H 2.120 2.064 1.241", "H -0.435 -2.827 -2.309", "H 0.742 -2.514 -1.335", "H -0.299 -1.611 1.060", "H -3.479 -0.008 0.978"], "saddle 2": ["O -0.231 1.423 0.536", "Si -0.221 0.822 -1.015", "O 0.392 -0.727 -1.219", "Si -1.922 1.452 -2.478", "H -1.919 -0.182 -0.400", "O 2.449 -1.176 0.650", "N -1.924 -1.711 1.369", "O 0.666 -1.313 2.733", "O 3.323 1.449 0.250", "O 1.172 1.688 -1.461", "H -0.981 1.145 1.081", "H -0.255 -1.442 -1.126", "H -1.521 2.407 -3.557", "H -2.478 0.243 -3.143", "H -3.015 2.099 -1.701", "H 1.774 -1.135 -0.061", "H 1.357 -1.272 2.023", "H -1.029 -1.635 1.884", "H -1.936 -0.873 0.393", "H -2.699 -1.515 2.008", "H 0.956 -2.022 3.325", "H -2.029 -2.665 1.014", "H 3.174 2.042 1.002", "H 2.562 1.613 -0.358", "H 2.854 -0.278 0.619", "H 1.482 1.561 -2.370"], "the products' complex": ["O 0.793 0.532 2.326", "Si 0.564 -0.478 1.017", "O 2.038 -1.227 0.952", "Si -1.106 -2.055 1.529", "H -1.816 2.166 1.644", "O 0.171 0.312 -0.321", "N 0.528 2.888 -0.600", "O 0.739 -0.838 -2.643", "O -2.420 0.640 -0.971", "O 2.415 -2.592 -1.393", "H 0.059 1.130 2.532", "H 2.212 -1.767 0.140", "H -0.741 -2.918 2.689", "H -2.402 -1.400 1.866", "H -1.364 -2.963 0.375", "H -0.015 3.383 0.115", "H -1.684 2.629 2.235", "H 0.405 1.808 -0.479", "H 0.199 3.182 -1.526", "H 1.515 3.148 -0.503", "H -0.082 -1.217 -2.991", "H 0.479 -0.389 -1.784", "H -2.833 1.043 -0.193", "H -1.470 0.506 -0.705", "H 2.022 -3.478 -1.368", "H 1.795 -2.048 -1.942"], "saddle 3": ["O 1.141 0.664 0.557", "Si -0.225 0.816 -0.391", "O 0.501 1.182 -1.872", "Si -1.667 2.552 0.164", "H -1.333 0.368 1.506", "O -0.877 -0.624 -0.913", "N 1.155 -2.087 -2.191", "O 3.090 -0.974 -0.477", "O 0.410 0.154 3.170", "O -2.321 -1.804 1.122", "H 1.015 0.503 1.521", "H 1.019 1.998 -1.899", "H -3.069 2.057 0.197", "H -1.655 3.713 -0.787", "H -1.318 3.103 1.500", "H -1.426 -1.138 -0.277", "H 1.264 -1.819 -3.175", "H 0.294 -1.644 -1.797", "H 1.090 -3.109 -2.126", "H 1.974 -1.741 -1.634", "H 3.766 -0.431 -0.908", "H 2.461 -0.329 -0.069", "H -0.433 0.224 2.610", "H 0.411 0.953 3.718", "H -3.278 -1.689 1.009", "H -1.989 -0.901 1.443"], "intermediate 2": ["O 1.479 0.604 0.915", "Si 1.248 0.561 -0.741", "O -0.365 0.447 -0.952", "Si 2.077 2.522 -1.717", "H -1.429 -1.593 -0.854", "O 0.623 -3.005 -1.173", "N -1.491 -1.746 1.736", "O 2.057 -0.717 -1.381", "O -2.048 2.113 0.428", "O -0.756 0.850 2.561", "H 2.386 0.627 1.256", "H -0.863 -0.520 -0.912", "H 1.372 3.710 -1.165", "H 3.532 2.681 -1.442", "H 1.882 2.507 -3.191", "H -0.253 -2.526 -1.072", "H 0.546 -3.491 -2.008", "H -2.416 -2.035 2.071", "H -0.793 -2.427 2.055", "H -1.253 -0.794 2.113", "H 1.616 -1.609 -1.335", "H -1.489 -1.710 0.672", "H -2.961 1.840 0.250", "H -1.490 1.535 -0.148", "H 0.107 0.810 2.093", "H -1.319 1.365 1.939"], "saddle 4": ["O -0.628 1.044 -1.216", "Si 0.937 1.124 -0.833", "O 1.011 1.247 0.839", "Si 1.985 2.990 -1.790", "H -1.794 -0.888 -1.314", "O 0.194 -2.416 -1.167", "N -2.005 -1.075 1.358", "O 1.799 -0.202 -1.307", "O 0.231 -2.855 1.551", "O -1.198 1.423 2.442", "H -1.210 0.061 -1.266", "H 1.883 1.230 1.264", "H 1.290 4.246 -1.397", "H 3.405 3.104 -1.352", "H 1.975 2.910 -3.277", "H -0.656 -1.899 -1.292", "H 0.202 -3.092 -1.862", "H -2.896 -1.449 1.698", "H -1.228 -1.731 1.591", "H -1.816 -0.142 1.788", "H 1.325 -1.070 -1.294", "H -2.033 -0.979 0.313", "H 1.028 -2.431 1.904", "H 0.319 -2.789 0.571", "H -0.388 1.457 1.880", "H -1.730 2.185 2.167"]}, "run_times": ["search by a learned potential (OrbMol-v2) plus a model of solvation (26 atoms): 774 s on 32 vCPUs (AMD EPYC).", "convergence of saddles, with the descents to their ends, by B3LYP-D4 in C-PCM water, in PySCF, 4 runs (26 atoms): 633 to 1,022 s each on 8 vCPUs (AMD EPYC, Intel Xeon).", "relaxation of the lowest candidates by B3LYP-D4 in C-PCM water, in PySCF, 4 runs (26 atoms): 313 to 789 s each on 8 vCPUs (AMD EPYC, Intel Xeon).", "vibrations by B3LYP-D4 in C-PCM water, in PySCF, 8 runs (26 atoms): 549 to 847 s each on 16 vCPUs (AMD EPYC, Intel Xeon).", "search by a learned potential (OrbMol-v2) plus a model of solvation, 3 runs (2 to 10 atoms): 10 to 215 s each on 4 vCPUs (AMD EPYC).", "relaxation of the lowest candidates by B3LYP-D4 in C-PCM water, in PySCF, 5 runs (2 to 16 atoms): 12 to 155 s each on 4 vCPUs (AMD EPYC).", "vibrations by B3LYP-D4 in C-PCM water, in PySCF, 5 runs (2 to 16 atoms): 4 to 267 s each on 4 vCPUs (AMD EPYC).", "search by a learned potential (OrbMol-v2) plus a model of solvation, 2 runs (11 to 16 atoms): 36 to 433 s each on 16 vCPUs (AMD EPYC).", "def2-TZVPD single points in PySCF, in four functionals in SMD water, and in ωB97M-V also in C-PCM and a vacuum, 13 runs (2 to 26 atoms): 5 to 735 s each on 4 vCPUs (AMD EPYC, Intel Xeon)."]}